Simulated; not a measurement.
{"formula": "Pt5Zn2Sn", "space_group": "Pbam", "property": "Bader charges", "method": {"name": "r²SCAN, with Bader's analysis of the density", "program": "our DFT code", "known_error": "In our tests on over 100 crystals, our DFT code's and VASP's mean charges of an element differed by 0.01 e in the median, and by about 0.3 e at most, in perchlorates, where our DFT code's match a calculation with all the electrons."}, "notes": ["Sites are numbered by element in the order of the structure's list, and are given only where an element's atoms differ by 0.05 e or more.", "A Bader charge is not an oxidation state: in a salt it's usually smaller, and in an alloy it also counts how the atoms share the space.", "Our own script averages the atoms' charges, and gives any maximum of the density on a bond between two like atoms of a non-metal or metalloid to those atoms.", "Electrons between the atoms, as in an electride, count as an atom's unless the density has a maximum there.", "The values leave out spin–orbit coupling."], "structure": {"cell": {"a": 5.594, "b": 10.974, "c": 4.022}, "sites": [["Pt", "2a", 0, 0, 0], ["Pt", "4g", 0.0477, 0.2574, 0], ["Pt", "4h", 0.2239, 0.6163, 0.5], ["Zn", "4h", 0.1898, 0.8581, 0.5], ["Sn", "2c", 0, 0.5, 0]], "relaxed_in": "r²SCAN", "starting_structure": "a calculated one from the Alexandria database"}, "values": {"mean_charges_e": {"Pt": -0.51, "Zn": 0.75, "Sn": 1.05}, "charges_of_unlike_sites_e": {"Pt1": -0.52, "Pt2": -0.46, "Pt3": -0.55}, "mean_basin_volumes_Å3": {"Pt": 17.8, "Zn": 10.2, "Sn": 14.0}}, "ground_state": {"method": "r²SCAN", "program": "our DFT code", "energy_above_hull_meV_per_atom": 18, "magnetic_order": "none"}, "run_times": {"this_property": ["Our DFT code, r²SCAN single point with Bader charges (16 atoms, 378 k-points): 39 s on 16 vCPUs (Intel Xeon)."]}}